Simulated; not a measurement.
{"formula": "HgFeBrF4", "space_group": "C2/m", "property": "magnetic ground state among collinear orders", "method": {"name": "r²SCAN+U+rVV10 (U = 2.5 eV on Fe)", "program": "dft", "known_error": "On oxides and halides with a U in our tests, it told rightly whether a magnet has a net moment or is an antiferromagnet in 158 of 184, missed measured ordered moments by 0.3 μB on average, and gave an order to 10 of 11 that really have none. Its competing phases and elements may have used any of our builds. Put on one zero, their energies agreed within 0.13 meV per atom in nine of ten, but about one magnetic run in fifty ended in another state."}, "notes": ["The moments are spins alone, and a site's is that within a sphere whose radius is about 0.4 of its atom's shortest bond.", "A label such as F1 counts that element's sites, in the structure's order.", "The values with spin–orbit coupling rest on a further run, with no atom moved and the spins started along c. All the others leave it out.", "In our tests on five chlorides and bromides, the gap in r²SCAN with a U was up to 1.5 eV too narrow. We have tested no fluoride, whose gap may be several eV too narrow."], "caution": "Some of these results are doubtful; see the notes after them.", "structure": {"cell": {"a": 11.134, "b": 7.687, "c": 7.257, "beta": 122.23}, "sites": [["Hg", "4i", 0.2055, 0, 0.1556], ["Fe", "4i", 0.3723, 0, 0.7535], ["Br", "4i", 0.0333, 0, 0.7617], ["F", "4i", 0.3723, 0, 0.4933], ["F", "4i", 0.4242, 0, 0.0746], ["F", "8j", 0.2239, 0.299, 0.2864]], "relaxed_in": "r²SCAN+U+rVV10 (U = 2.5 eV on Fe)", "starting_structure": "a calculated one from the Alexandria database"}, "values": {"magnetic_order": "antiferromagnetic", "kind_of_order_is_decided_in_this_method": true, "net_moment_μB_per_formula_unit": 0.0, "site_moments_μB": {"Fe": [3.89, -3.89], "F1": [0.1, -0.1], "F2": [0.04, -0.04], "F3": [0.16, -0.16]}, "with_spin_orbit": {"sizes_of_spin_moments_μB": {"Fe": 3.89, "F": {"from": 0.04, "to": 0.16}}}, "without_it_on_the_same_k_points": {"sizes_of_spin_moments_μB": {"Fe": 3.89, "F": {"from": 0.04, "to": 0.16}}}, "list_of_orders": [{"order": "the ground state's order (spins opposed in all of the Fe–Fe pairs at 3.15 Å, all at 5.01 Å and all at 5.74 Å)", "energy_meV_per_magnetic_atom": -6.6}, {"order": "spins opposed in all of the Fe–Fe pairs at 3.15 Å, all at 5.01 Å and none at 5.74 Å", "energy_meV_per_magnetic_atom": -6.3}, {"order": "spins opposed in all of the Fe–Fe pairs at 3.15 Å, half at 5.01 Å and all at 5.74 Å", "energy_meV_per_magnetic_atom": -5.6}, {"order": "spins opposed in all of the Fe–Fe pairs at 3.15 Å, half at 5.01 Å and none at 5.74 Å", "energy_meV_per_magnetic_atom": -5.4}, {"order": "parallel spins", "energy_meV_per_magnetic_atom": 0}]}, "ground_state": {"method": "r²SCAN+U+rVV10", "program": "dft", "energy_above_hull_meV_per_atom": 133}, "notes_on_the_results": {"notes": ["By their coarse meshes of k-points, the list's energies can be several meV off.", "Spins are opposed in all of the Fe–Fe pairs at 3.17 Å. The spins form alternating (001) layers, 3.1 Å apart.", "This is the lowest state found from 18 collinear starts. The list's distances and energies, per Fe, are from rougher runs with fewer k-points, on the structure relaxed from parallel spins. With the two compared states relaxed and with the full k-points, this state lies 7.3 meV per Fe below parallel spins. The list leaves out further states, from −4.7 up."]}}